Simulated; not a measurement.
{"film": "amorphous SiBCN with 8% H", "guest": "Ir", "charge": "+1", "method": "Plane-wave PAW DFT in our DFT code, at Γ, in fixed periodic cells with one added atom of the guest. Many starts were proposed by a learned potential, and r²SCAN found every structure here, with a cutoff of 330 eV, coarse grids and a held total spin. Energies are single points at those structures, with a free spin and the program's search for lower electronic states, in r²SCAN, r²SCAN+rVV10 and PBEsol at 570 eV, and in HSE06 and DD-PBE0 at 510 eV. (The cutoffs are smooth, and the program's warnings quote their upper ends, 10% higher.) Another method may prefer another site, spin or path than r²SCAN's. DD-PBE0 is PBE0 with 1/ε∞ of exact exchange, here 0.27. A full shell with a wide gap was tested for a magnetic state only in r²SCAN. There is no spin–orbit coupling, and no thermal or zero-point term. A cell's highest filled and lowest empty Kohn–Sham levels are given where they lie at the guest, shifted for its images, which can put them outside the gap.", "cells": "The film is modelled by 5 periodic cells, with no surface, which were chosen from 12 for a low energy and a wide gap. Each was built from chosen groups, with no dangling bond, by Wooten, Winer and Weaire's bond switching on our own rough springs, at a chosen 2.3 g/cm³, so its chemistry is assumed, and a deposited film has more defects. The learned potential PET-MAD-S 1.6 then relaxed each, with or without a brief anneal, and kept whichever of 20 or more local disturbances lowered it, and r²SCAN+rVV10 relaxed it to zero stress. This record uses 3 of them. Once relaxed, the first has a threefold Si, a twofold B and two threefold C, and the second a twofold N.", "check_against_measurements": "This film and charge haven't been checked. In the method's main check, which it missed, singly charged ions' barriers in SiO₂ and As₂Se₃ were about a quarter too low. Six looser comparisons were from 56% too low to 31% too high, and four disputed or doubtful measurements were missed by factors of 2 to 9.", "known_errors": "Cells' barriers scatter by a median 21% of their mean. A missed chain leaves a barrier too high, and a missed site too low. Searched twice as hard from another seed, 11 barriers under 2.8 eV moved by a mean of 7% (37% at worst). Higher ones are usually too high: 11 moved by a mean of 12% (39% at worst), mostly downwards. The RPA, at r²SCAN's structures, differed from 113 full shells' barriers by a mean of 4%, and VASP's r²SCAN from 14 barriers by 1%. In cells four times as large, 9 barriers at charge +1 moved by a mean of 1.4%, and 3 other saddles weren't found again. Real films have rarer and deeper traps, and other defects, than a few small cells do.", "film_alone": {"atoms_in_a_cell": {"Si": 28, "B": 24, "N": 54, "C": 8, "H": 10}, "density_g_per_cm3": 2.4, "r²SCAN_permittivity_at_Γ_as_a_median_of_three_cells": {"static": 6.78, "optical": 3.76}, "gap_at_Γ_eV": {"r²SCAN": 2.57, "r²SCAN+rVV10": 2.55, "PBEsol": 2.1, "HSE06": 3.32, "DD-PBE0": 4.23}, "flaws_summed_over_these_cells": {"Si with 3 bonds": 1, "Si with 5 bonds": 1, "B with 2 bonds": 1, "N with 4 bonds": 4, "C with 3 bonds": 2, "N with 2 bonds": 1, "B with 4 bonds": 2}}, "definitions": "A cell's barrier is the highest top on the lowest chain of hops found that takes the guest from its lowest site to a site at least 10 Å away, and counts from the lowest site. The search, in r²SCAN, pulled the guest from the low sites in many directions, ran elastic bands between some of them, converged the saddles that mattered, and relaxed to both sides of each. The other methods were run only at the first site and r²SCAN's one or two highest tops, so they can miss their own highest. It's that atom's own barrier, with no field and no other defect. The charge is the whole cell's, and the barrier has no correction for its images. The film's strain energy is that of its atoms as they stand, with the guest taken away, over the untouched film. Its lasting change compares the last site with the first, each emptied and relaxed. Two of the film's atoms count as bonded up to 0.33 Å over their covalent radii's sum, unless both are Si, Ge, B or P and they share two or more N, O or C neighbours. A bond is listed as broken or made only if their distance also changes by over 0.5 Å, and a metal's contacts with metals, Si or Ge aren't listed.", "this_charge's_mean_energy_over_the_stablest_at_mid-gap_eV": {"r²SCAN": 0.26, "HSE06": 0.04}, "methods_spread_percent_of_r²SCAN's": 7, "methods_agree_on_the_cells'_order": false, "rates": {"about": "log₁₀ of the rate a second of such a move, from each method's mean barrier, with an assumed prefactor of 10¹³ a second, no field, and the film and the charge unchanged. An error of 0.2 eV is 1.5 powers of ten at 400 °C.", "100 °C": {"r²SCAN": -49.5, "r²SCAN+rVV10": -49.3, "PBEsol": -53.6, "HSE06": -50.6, "DD-PBE0": -50.6, "r²SCAN's_slowest_and_fastest_cells": [-76.7, -35.0]}, "400 °C": {"r²SCAN": -21.7, "r²SCAN+rVV10": -21.5, "PBEsol": -23.9, "HSE06": -22.3, "DD-PBE0": -22.3, "r²SCAN's_slowest_and_fastest_cells": [-36.7, -13.6]}}, "by_cell": {"cell 1": {"search": "8 paths that a learned potential proposed, 564 pulls (224 of them drawing together atoms of the film that had lost a bond) and 12 bands met 248 sites and 49 converged saddles, in 27,198 force calls, of which the last 14,398 gained little or nothing.", "r²SCAN": {"lowest_site": {"film's_bonds_changed": {"broken": {"Si–N": 2, "B–C": 1}, "made": {"Si–N": 1, "B–N": 2, "C–N": 1}}, "neighbours_Å": "C 2.03, N 2.30, Si 2.32, B 2.34, Si 2.37", "guest's_Bader_charge_e": -0.85, "cell's_moment_μB": 0, "lowest_empty_level": {"over_the_film's_valence_edge_eV": 1.78, "share_on_the_guest": 0.22}, "film's_strain_energy_eV": 1.93}, "highest_top": {"distance_from_the_lowest_site_Å": 9.9, "film's_bonds_changed_since_then": {"broken": {"Si–N": 1, "B–N": 2, "B–C": 1, "C–N": 1}, "made": {"Si–N": 2, "B–C": 1}}, "neighbours_Å": "B 1.88, N 2.15, N 2.20, N 2.42, B 2.49, C 2.62", "guest's_Bader_charge_e": 0.08, "cell's_moment_μB": 0, "lowest_empty_level": {"over_the_film's_valence_edge_eV": 0.95, "share_on_the_guest": 0.46}, "film's_strain_energy_eV": 3.6, "atoms_within_3.6_Å_of_the_guest_xyz": "B -1.30 -1.32 -0.31; N -0.08 -2.15 -0.04; N -0.90 1.88 -0.71; N 1.04 -0.63 -2.09; B -1.71 0.91 1.56; C -1.46 -0.48 2.12; Si 0.85 -2.31 -1.54; N -2.65 -1.14 -0.62; H 2.19 1.65 -1.18; B -0.29 2.19 -2.02; N -0.91 2.05 2.09; Si -0.56 2.93 0.70; N -2.83 1.09 0.53; B -2.40 1.93 -0.61; B -3.30 -0.28 0.35; Si -0.12 -0.12 -3.43; B -0.53 -0.76 3.32; N 0.55 0.20 3.47; B -0.13 -3.44 0.74"}, "hops": [{"top_eV": 2.88, "next_site_eV": 1.86, "neighbours_there_Å": "C 1.87, N 1.98, Si 2.29, N 2.37, Si 2.45", "guest_moves_Å": 0.9, "film's_largest_move_Å": 1.8, "lesser_sites_passed": 3}, {"top_eV": 3.03, "neighbours_at_the_top_Å": "C 1.91, Si 2.31, C 2.36, Si 2.37, Si 2.39, N 2.57, N 2.59, N 2.66", "next_site_eV": 1.22, "neighbours_there_Å": "C 1.93, C 2.29, Si 2.33, Si 2.35, Si 2.43, N 2.44, N 2.49", "guest_moves_Å": 1.1, "film's_largest_move_Å": 1.2}, {"top_eV": 6.07, "neighbours_at_the_top_Å": "N 2.07, N 2.08, Si 2.39, Si 2.43, N 2.48", "next_site_eV": 4.35, "neighbours_there_Å": "N 2.15, N 2.15, B 2.17, N 2.21, C 2.23, Si 3.12", "guest_moves_Å": 4.1, "film's_largest_move_Å": 1.2, "lesser_sites_passed": 5}, {"top_eV": 5.2, "neighbours_at_the_top_Å": "N 2.07, C 2.19, B 2.21, B 2.42, B 2.53, N 2.53, N 2.68", "next_site_eV": 4.34, "guest_moves_Å": 1.3, "film's_largest_move_Å": 0.8}, {"top_eV": 6.57, "neighbours_at_the_top_Å": "B 2.08, B 2.13, N 2.20, N 2.23, N 2.33, B 2.73", "next_site_eV": 4.13, "guest_moves_Å": 2.7, "film's_largest_move_Å": 1.0, "lesser_sites_passed": 3}, {"top_eV": 6.64, "neighbours_at_the_top_Å": "B 1.88, N 2.15, N 2.20, N 2.42, B 2.49, C 2.62", "next_site_eV": 5.05, "neighbours_there_Å": "B 2.02, N 2.03, N 2.06, B 2.17, N 2.40", "guest_moves_Å": 2.3, "film's_largest_move_Å": 1.2, "lesser_sites_passed": 1}], "film's_bonds_changed_at_the_end": {"broken": {"Si–N": 1, "B–N": 3, "C–N": 1}, "made": {"Si–N": 2, "B–C": 1}}, "lasting_change_in_the_film_eV": -1.01}}, "cell 2": {"search": "8 paths that a learned potential proposed, 338 pulls (97 of them drawing together atoms of the film that had lost a bond) and 12 bands met 205 sites and 36 converged saddles, in 16,108 force calls, of which the last 7,727 gained little or nothing.", "r²SCAN": {"lowest_site": {"film's_bonds_changed": {"broken": {"Si–N": 2, "B–C": 1, "B–N": 2}, "made": {"Si–N": 2, "B–N": 3}}, "neighbours_Å": "B 2.00, N 2.08, N 2.15, N 2.33, Si 2.44", "guest's_Bader_charge_e": -0.04, "cell's_moment_μB": 2.0, "guest's_Hirshfeld_moment_μB": 0.64, "highest_filled_level": {"over_the_film's_valence_edge_eV": -0.6, "share_on_the_guest": 0.37}, "lowest_empty_level": {"over_the_film's_valence_edge_eV": 0.59, "share_on_the_guest": 0.55}, "film's_strain_energy_eV": 0.06}, "highest_top": {"distance_from_the_lowest_site_Å": 6.9, "film's_bonds_changed_since_then": {"made": {"Si–N": 1}}, "neighbours_Å": "N 2.07, N 2.24, H 2.25, N 2.70", "guest's_Bader_charge_e": 0.42, "cell's_moment_μB": 2.0, "guest's_Hirshfeld_moment_μB": 1.7, "lowest_empty_level": {"over_the_film's_valence_edge_eV": 0.99, "share_on_the_guest": 0.76}, "film's_strain_energy_eV": -0.63}, "hops": [{"top_eV": 0.83, "next_site_eV": 0.17, "neighbours_there_Å": "B 1.98, N 2.08, B 2.15, N 2.40, N 2.67", "guest_moves_Å": 1.3, "film's_largest_move_Å": 1.6, "lesser_sites_passed": 2}, {"top_eV": 2.22, "next_site_eV": 1.01, "neighbours_there_Å": "B 1.98, N 2.13, N 2.15, B 2.32, N 2.32, N 2.37, B 2.49, B 2.72", "guest_moves_Å": 3.1, "film's_largest_move_Å": 1.6, "lesser_sites_passed": 3}, {"top_eV": 2.46, "neighbours_at_the_top_Å": "B 1.98, N 2.04, N 2.09, B 2.25", "next_site_eV": 1.22, "neighbours_there_Å": "B 2.07, N 2.18, N 2.34, N 2.62", "guest_moves_Å": 2.7, "film's_largest_move_Å": 0.7}, {"top_eV": 3.35, "next_site_eV": 2.94, "neighbours_there_Å": "N 2.02, N 2.09, Si 2.25, N 2.62", "guest_moves_Å": 2.5, "film's_largest_move_Å": 1.3, "lesser_sites_passed": 2}, {"neighbours_at_the_top_Å": "N 2.07, N 2.24, H 2.25, N 2.70", "next_site_eV": 2.15, "neighbours_there_Å": "N 2.09, N 2.14, B 2.19, N 2.56", "guest_moves_Å": 4.3, "film's_largest_move_Å": 1.4, "lesser_sites_passed": 3}, {"top_eV": 3.54, "neighbours_at_the_top_Å": "N 2.07", "next_site_eV": 3.13, "neighbours_there_Å": "N 2.22, N 2.31, N 2.54", "guest_moves_Å": 2.6, "film's_largest_move_Å": 1.0}], "film's_bonds_changed_at_the_end": {"made": {"Si–N": 1}}, "lasting_change_in_the_film_eV": -0.42}}}, "doubts": ["Some of these results are doubtful; see the notes after them."], "notes_on_the_results": {"doubts": ["At the lowest site in cell 1, the guest binds to or undoes a flaw of the cell's own (B with 2 bonds, C with 3 bonds, Si with 3 bonds), which may hold some of the charge, and may be rarer in a real film.", "At the lowest site in cell 2, in PBEsol, a hole lies in the film, or in a new bond between its anions.", "At the lowest site in cell 2, in r²SCAN, r²SCAN+rVV10, HSE06 and DD-PBE0, much of the spin lies in the film, away from the guest.", "At the lowest site in cell 2, the guest binds to or undoes a flaw of the cell's own (N with 2 bonds), which may hold some of the charge, and may be rarer in a real film.", "At the lowest site in cell 3, the guest binds to or undoes a flaw of the cell's own (B with 4 bonds, N with 4 bonds), which may hold some of the charge, and may be rarer in a real film."]}, "run_times": ["further relaxations at one charge, in r²SCAN at the searches' cutoff, in our DFT code, 3 runs (125 atoms): 75 to 147 s each on one H100.", "a stretch of the search for hops, in r²SCAN at the searches' cutoff, in our DFT code, 10 runs (125 atoms): 360 to 3,229 s each on one H100.", "searches for saddles and their ends with a learned potential, and not DFT, 8 runs (125 atoms): 463 to 718 s each on one shared H100.", "saddles from proposed paths, in r²SCAN at the searches' cutoff, in our DFT code, 4 runs (125 atoms): 242 to 654 s each on one H100.", "bands that could complete a lower chain, in r²SCAN at the searches' cutoff, in our DFT code, 2 runs (125 atoms): 47 to 108 s each on one H100.", "single points in r²SCAN, with the search for lower states, in our DFT code, 13 runs (124 to 125 atoms): 104 to 698 s each on 8 vCPUs (AMD EPYC 9755).", "single points in r²SCAN, then r²SCAN+rVV10, then PBEsol, with the search for lower states, in our DFT code, 9 runs (125 atoms): 137 to 380 s each on 8 vCPUs (AMD EPYC 9755).", "single points in HSE06, then DD-PBE0, with the search for lower states, in our DFT code, 9 runs (125 atoms): 29 to 52 s each on one H100.", "relaxations of the film with the guest taken out, in r²SCAN at the searches' cutoff, in our DFT code, 4 runs (124 atoms): 199 to 275 s each on 4 vCPUs (AMD EPYC 9755)."]}